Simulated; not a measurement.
{"formula": "Pt2Si", "space_group": "I4/mmm", "property": "a calculation that gave no result", "of": {"calculation": "a search for hops in a learned potential", "settings": {"ion": "Pt", "by": "vacancy"}}, "method": {"name": "a search for hops in a learned potential, for the crystal as relaxed in r²SCAN", "program": "UPET 0.3.1, and the DFT code"}, "structure": {"cell": {"a": 3.945, "c": 5.952}, "sites": [["Pt", "4d", 0, 0.5, 0.25], ["Si", "2a", 0, 0, 0]], "relaxed_in": "r²SCAN", "starting_structure": "a measured one from the Crystallography Open Database"}, "ground_state": {"method": "r²SCAN", "program": "dft", "energy_above_hull_meV_per_atom": 0, "magnetic_order": "none"}, "notes_on_the_results": {"notes": ["No barrier is given for Pt by vacancies, since the lowest path that was found between Pt's own sites needs a hop of 2.79 Å, while Si's lie 2.47 Å from them, so that a cycle of jumps through those, which isn't tried, may be lower. So DFT had no sound path to calculate. The search ran in the learned potential PET-MAD, in a supercell of 48 atoms that repeats every 9.9 Å, with the crystal's lattice held. The vacancy and its saddles were then relaxed again in a cell of 288 atoms (16.3 Å), whose energies are given. Energies are counted from the vacancy's lowest form. The lowest hops are one of 2.79 Å along ⟨110⟩, with its saddle at 1.01 eV; one of 2.98 Å along c, at 1.48 eV. Of 4 candidate hops, 2 were followed to a saddle. As the potential relaxes them, without DFT, the hops that it followed to a saddle cross the crystal in the ab plane at 1.01 eV, which fails a check and may be far off. That figure doesn't count as a value. Every barrier, place, length and energy here, but the perfect crystal's, comes from structures that the learned potential relaxed and DFT didn't. Within one search, any second potential only recalculates the energies, with no atom moved, and its figures aren't given here."]}, "run_times": {"this_calculation": ["The learned potential PET-MAD, relaxations and nudged elastic bands for a vacancy's hops (47 atoms, at least 2 paths, minima and saddles relaxed again with 287 atoms): 2.5 min on 16 vCPUs (AMD EPYC)."]}}